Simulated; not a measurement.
{"material": "amorphous SiO₂/largely crystalline HfO₂ with an oxide layer of 75% Eu and 25% Rb", "family": "dipole layers between amorphous silica and largely crystalline hafnia", "design": {"dopant": "Rb", "codopant": "Eu", "share": 75}, "added_cations_1e14_per_cm2": {"Eu": 5.44, "Rb": 1.81}, "method": "Learned potentials made this structure. NEP89 quenched the two films, and PET-MAD relaxed them, and then, with every mass set to 25 u, melted the middle of the stack at 5000 K, held it at 3200 K for 4.5 ps, cooled it to 1400 K in 9 ps and then to 100 K, and relaxed it. r²SCAN in VASP at 420 eV (PAW, Γ point, dipole correction) then relaxed it for up to 12 steps, towards 0.12 eV/Å. Atoms tagged 0 stayed where the potentials put them, and those tagged 2 moved as one body. A threshold shift is the vacuum step of a blank, which is the same stack with a layer of HfO₂, less this stack's. The learned potential is poor for open 4f shells, so it melted Y in place of Eu, and only the DFT relaxation tells the two apart. There Eu is trivalent, with its 4f electrons held in the core, so their levels are left out of the gap. Our DFT code has no PAW file of Eu, Gd or Yb with 4f in the core, so VASP calculated these cells. The undoped ones are our DFT code's.", "check_against_measurements": "This method missed its check: for six elements, differences between mean shifts were 0.32 V off, where 0.25 was allowed and predicting no change gives 0.44. That supports a large change's direction, and not its size. The other quantities are unchecked. No measured shift was compared for Eu. No measured shift was compared for Rb.", "limits": "There is no silicon channel, gate metal or fixed charge, and the layer was put at the interface by hand. The potentials have no explicit long-range electrostatics. PET-MAD's energies favour large dipoles more than r²SCAN's do, so it probably exaggerates differences between layers. The slab's free faces can set its gap. The melt's height is fixed by an assumed volume for each oxide, which the added thickness mostly repeats.", "note": "This is one small glass. Its step scatters from glass to glass by 0.6 to 1.2 V, depending on the layer, so only the mean of many is a prediction. A state's shares are of its weight inside VASP's PAW spheres, and another division would give other shares.", "zero_of_the_shifts": "The blank only adds HfO₂ to HfO₂, which should shift nothing, yet its vacuum step lies 0.26 ± 0.05 V from that of the stack with no layer, for an unknown cause. So the zero of these shifts is unsure by about that much, and those from the blank were mostly more negative than the measured ones.", "threshold_shift_of_all_cells_V": {"mean": -0.809, "standard_error": 0.083, "cells": 127, "mean_from_the_stack_with_no_layer": -0.547}, "r2SCAN": {"vacuum_step_hafnia_less_silica_eV": -0.283, "slab_gap_eV": 4.233, "highest_filled_state_shares": {"O": 0.85, "Si": 0.0, "Hf": 0.06, "Eu": 0.09, "Rb": 0.0}, "lowest_empty_state_shares": {"O": 0.48, "Si": 0.24, "Hf": 0.07, "Eu": 0.19, "Rb": 0.02}, "threshold_shift_V": -1.179, "largest_force_left_eV_per_angstrom": 0.089, "dopants": {"Eu": {"effective_coordination_number": 5.26, "oxygen_bond_angstrom": 2.303, "share_of_its_oxygens_on_Si": 0.34, "share_of_its_oxygens_on_Hf": 0.66}, "Rb": {"effective_coordination_number": 5.43, "oxygen_bond_angstrom": 2.778, "share_of_its_oxygens_on_Si": 0.91, "share_of_its_oxygens_on_Hf": 0.18}}, "Si_O_Si_bridges": 43, "oxygens_on_one_Si": 10, "O_O_bonds": 0}, "structure_from_the_learned_potentials": {"cell_angstrom": [10.5, 10.5, 29.0], "elements": "O Si O O O O O O O O O O O Si Si Si O O Si Si O O O O Si Si O Si Si O Si O Si O O O O Si O Si Si O O O Si O O O O O Si O O O O O O O Si O Si O Si O O Si Si Si Si O O O Hf O O Hf Hf O O O O O O O O O O O O Hf O O O Hf O Hf O O O O O O Hf O Hf O O Hf Hf Hf O O Hf O O O Hf Hf O O O O Hf O Hf Hf O Hf O Hf O Hf O O Hf Hf O O O Hf O O O Hf Eu O O O O O Eu Rb O Rb O Eu Eu Eu O Eu O O", "tags": "011001110001000011001101111100011001001110000010100101100001111000110011111211222221112122211112112122211122112122221122112121221122211222111212111111111111111111", "positions_angstrom": [[9.02, 7.674, 5.94], [6.07, 6.487, 11.974], [2.439, 8.228, 12.85], [6.569, 7.898, 8.549], [5.704, 0.952, 7.591], [9.729, 8.124, 12.754], [10.475, 1.816, 16.46], [2.609, 1.835, 9.491], [7.184, 9.766, 6.002], [5.627, 4.313, 5.373], [6.888, 3.154, 7.258], [1.191, 3.785, 11.926], [9.786, 10.264, 5.899], [10.114, 6.482, 6.278], [3.222, 9.884, 6.22], [6.782, 3.162, 5.63], [5.93, 6.11, 10.401], [8.735, 7.733, 10.22], [4.653, 4.762, 6.639], [9.652, 3.538, 5.914], [3.93, 3.602, 11.336], [0.759, 7.888, 10.374], [3.261, 10.345, 7.772], [5.881, 2.86, 9.614], [9.179, 2.124, 15.505], [2.02, 7.037, 9.788], [3.387, 7.527, 10.433], [9.951, 7.508, 11.287], [9.175, 4.836, 8.536], [6.327, 1.685, 5.139], [5.993, 0.391, 6.067], [7.099, 9.736, 10.329], [3.692, 7.978, 11.957], [0.166, 2.249, 5.772], [3.303, 5.57, 6.215], [10.212, 5.932, 11.696], [5.41, 5.811, 7.605], [2.508, 6.942, 6.632], [6.898, 7.891, 12.205], [5.249, 2.644, 11.095], [7.813, 8.702, 9.28], [2.224, 7.022, 8.224], [3.272, 8.268, 6.139], [9.987, 6.098, 7.87], [8.67, 9.215, 6.43], [1.891, 0.118, 5.598], [8.755, 3.677, 15.546], [4.352, 3.371, 7.476], [4.656, 1.109, 11.013], [10.084, 5.055, 5.467], [0.534, 0.724, 6.302], [9.915, 4.244, 9.872], [1.067, 7.062, 5.92], [4.762, 9.178, 11.755], [6.28, 2.773, 12.286], [8.748, 9.251, 8.052], [8.274, 3.358, 5.058], [9.363, 3.619, 7.497], [5.638, 2.512, 8.064], [2.491, 1.701, 12.297], [6.369, 9.42, 11.784], [5.929, 3.384, 15.324], [0.57, 4.819, 10.867], [4.597, 10.316, 5.499], [0.81, 0.624, 7.931], [6.348, 6.304, 8.805], [3.051, 1.08, 10.902], [2.721, 3.364, 12.444], [2.168, 0.381, 8.821], [7.698, 5.417, 8.8], [6.795, 10.387, 12.945], [1.799, 5.466, 10.106], [6.446, 7.134, 17.44], [8.168, 8.132, 18.151], [7.097, 0.087, 18.599], [1.849, 0.816, 23.509], [10.433, 2.361, 18.591], [4.942, 6.416, 18.799], [3.598, 7.215, 23.941], [3.598, 10.022, 23.882], [7.097, 10.024, 23.889], [7.1, 1.965, 23.94], [3.598, 4.773, 23.887], [7.056, 3.734, 20.389], [9.021, 1.651, 13.979], [7.072, 8.858, 20.41], [8.838, 4.819, 21.933], [1.916, 7.188, 16.297], [8.847, 7.541, 22.126], [8.848, 0.819, 23.512], [5.347, 10.067, 21.928], [0.204, 8.962, 20.17], [9.45, 1.094, 19.693], [5.396, 9.8, 19.624], [3.945, 0.702, 19.499], [1.849, 6.067, 23.514], [7.022, 8.593, 15.766], [7.075, 5.826, 15.949], [8.837, 10.068, 21.927], [5.125, 8.776, 17.912], [7.096, 4.775, 23.895], [5.347, 4.819, 21.932], [5.35, 0.818, 23.513], [9.879, 9.837, 17.547], [5.4, 4.697, 19.669], [3.549, 3.914, 20.142], [3.598, 1.963, 23.939], [0.099, 3.404, 22.414], [7.19, 4.008, 16.828], [2.104, 9.996, 19.795], [1.846, 4.815, 21.931], [3.147, 4.042, 13.803], [3.6, 8.653, 22.411], [1.849, 2.288, 22.122], [5.348, 7.54, 22.128], [1.846, 10.064, 21.926], [7.959, 9.892, 16.957], [8.739, 4.752, 19.75], [0.096, 10.023, 23.879], [0.099, 7.215, 23.939], [1.502, 1.072, 18.682], [10.244, 5.974, 19.265], [0.099, 8.652, 22.409], [1.606, 3.671, 18.231], [7.098, 3.408, 22.416], [8.837, 9.764, 19.763], [7.1, 7.217, 23.942], [3.599, 3.404, 22.413], [8.776, 3.467, 18.179], [1.401, 0.204, 16.607], [0.1, 1.964, 23.938], [8.847, 6.069, 23.517], [5.351, 2.291, 22.127], [3.641, 8.766, 20.284], [3.422, 7.477, 17.616], [5.349, 6.068, 23.517], [8.848, 2.292, 22.125], [0.097, 4.773, 23.884], [0.963, 9.855, 14.944], [1.633, 4.943, 19.738], [2.217, 6.578, 18.907], [1.848, 7.538, 22.124], [2.098, 9.162, 17.921], [7.098, 8.658, 22.413], [8.041, 7.261, 14.397], [4.561, 6.697, 12.602], [6.743, 5.593, 13.127], [7.85, 1.301, 16.146], [4.649, 6.649, 16.212], [7.264, 5.51, 18.52], [3.48, 2.357, 18.118], [0.101, 0.235, 12.406], [2.285, 10.193, 10.338], [8.695, 3.837, 12.495], [3.027, 1.208, 16.39], [4.906, 5.162, 14.6], [6.705, 1.653, 14.099], [0.1, 7.569, 17.713], [0.0, 3.596, 20.29], [1.031, 7.83, 14.441], [5.441, 3.532, 18.034], [9.736, 7.304, 15.63]]}, "structure_after_r2SCAN": {"cell_angstrom": [10.5, 10.5, 29.0], "elements": "O Si O O O O O O O O O O O Si Si Si O O Si Si O O O O Si Si O Si Si O Si O Si O O O O Si O Si Si O O O Si O O O O O Si O O O O O O O Si O Si O Si O O Si Si Si Si O O O Hf O O Hf Hf O O O O O O O O O O O O Hf O O O Hf O Hf O O O O O O Hf O Hf O O Hf Hf Hf O O Hf O O O Hf Hf O O O O Hf O Hf Hf O Hf O Hf O Hf O O Hf Hf O O O Hf O O O Hf Eu O O O O O Eu Rb O Rb O Eu Eu Eu O Eu O O", "tags": "011001110001000011001101111100011001001110000010100101100001111000110011111211222221112122211112112122211122112122221122112121221122211222111212111111111111111111", "positions_angstrom": [[9.02, 7.674, 5.94], [5.951, 6.441, 11.92], [2.387, 8.335, 12.85], [6.569, 7.898, 8.549], [5.704, 0.952, 7.591], [9.628, 8.179, 12.686], [10.219, 1.867, 16.476], [2.61, 1.833, 9.488], [7.184, 9.766, 6.002], [5.627, 4.313, 5.373], [6.888, 3.154, 7.258], [1.122, 3.733, 11.877], [9.786, 10.264, 5.899], [10.114, 6.482, 6.278], [3.222, 9.884, 6.22], [6.782, 3.162, 5.63], [5.835, 6.045, 10.35], [8.709, 7.698, 10.176], [4.653, 4.762, 6.639], [9.652, 3.538, 5.914], [3.872, 3.594, 11.356], [0.713, 7.891, 10.336], [3.261, 10.345, 7.772], [5.841, 2.864, 9.61], [8.927, 2.167, 15.534], [1.995, 7.052, 9.786], [3.34, 7.596, 10.424], [9.91, 7.518, 11.262], [9.175, 4.836, 8.536], [6.327, 1.685, 5.139], [5.993, 0.391, 6.067], [7.102, 9.755, 10.308], [3.63, 8.052, 11.951], [0.166, 2.249, 5.772], [3.303, 5.57, 6.215], [10.212, 5.953, 11.708], [5.41, 5.811, 7.605], [2.508, 6.942, 6.632], [6.817, 7.825, 12.063], [5.205, 2.66, 11.088], [7.806, 8.704, 9.273], [2.224, 7.022, 8.224], [3.272, 8.268, 6.139], [9.987, 6.098, 7.87], [8.67, 9.215, 6.43], [1.891, 0.118, 5.598], [8.478, 3.713, 15.563], [4.352, 3.371, 7.476], [4.625, 1.119, 11.025], [10.084, 5.055, 5.467], [0.534, 0.724, 6.302], [9.887, 4.256, 9.876], [1.067, 7.062, 5.92], [4.738, 9.221, 11.752], [6.253, 2.782, 12.26], [8.748, 9.251, 8.052], [8.274, 3.358, 5.058], [9.363, 3.619, 7.497], [5.638, 2.512, 8.064], [2.441, 1.672, 12.299], [6.357, 9.389, 11.747], [5.695, 3.382, 15.351], [0.54, 4.825, 10.868], [4.597, 10.316, 5.499], [0.81, 0.624, 7.931], [6.348, 6.304, 8.805], [3.02, 1.063, 10.908], [2.635, 3.338, 12.435], [2.168, 0.381, 8.821], [7.698, 5.417, 8.8], [6.846, 10.263, 12.959], [1.781, 5.484, 10.131], [6.13, 7.17, 17.459], [7.839, 8.197, 18.159], [6.746, 0.133, 18.616], [1.486, 0.838, 23.479], [10.111, 2.38, 18.594], [4.644, 6.458, 18.822], [3.234, 7.236, 23.911], [3.234, 10.043, 23.852], [6.733, 10.045, 23.859], [6.736, 1.987, 23.91], [3.235, 4.794, 23.857], [6.707, 3.758, 20.367], [8.816, 1.675, 14.01], [6.713, 8.875, 20.39], [8.475, 4.84, 21.903], [1.683, 7.187, 16.319], [8.484, 7.562, 22.096], [8.484, 0.84, 23.482], [4.983, 10.088, 21.898], [-0.151, 8.989, 20.142], [9.118, 1.112, 19.676], [5.06, 9.838, 19.636], [3.587, 0.71, 19.504], [1.485, 6.088, 23.484], [6.711, 8.657, 15.789], [6.773, 5.863, 15.95], [8.474, 10.089, 21.898], [4.819, 8.808, 17.932], [6.733, 4.796, 23.865], [4.984, 4.84, 21.902], [4.986, 0.839, 23.483], [9.556, 9.894, 17.51], [5.064, 4.731, 19.674], [3.216, 3.958, 20.126], [3.235, 1.984, 23.909], [-0.264, 3.425, 22.384], [6.916, 4.054, 16.848], [1.771, 10.029, 19.789], [1.482, 4.836, 21.901], [2.971, 4.037, 13.802], [3.237, 8.674, 22.381], [1.486, 2.31, 22.092], [4.985, 7.561, 22.098], [1.482, 10.085, 21.896], [7.63, 9.932, 16.996], [8.4, 4.757, 19.755], [-0.267, 10.044, 23.849], [-0.264, 7.236, 23.909], [1.166, 1.088, 18.673], [9.918, 5.97, 19.325], [-0.264, 8.673, 22.38], [1.25, 3.7, 18.235], [6.735, 3.43, 22.386], [8.493, 9.798, 19.781], [6.736, 7.238, 23.912], [3.236, 3.425, 22.383], [8.455, 3.485, 18.179], [1.057, 0.205, 16.621], [-0.263, 1.985, 23.908], [8.484, 6.09, 23.487], [4.987, 2.312, 22.098], [3.292, 8.787, 20.253], [3.128, 7.516, 17.676], [4.986, 6.089, 23.488], [8.485, 2.313, 22.096], [-0.266, 4.794, 23.855], [0.669, 9.842, 14.954], [1.28, 4.96, 19.742], [1.894, 6.577, 18.909], [1.485, 7.559, 22.094], [1.76, 9.178, 17.929], [6.734, 8.679, 22.384], [7.786, 7.364, 14.385], [4.459, 6.731, 12.556], [6.592, 5.567, 13.099], [7.616, 1.325, 16.174], [4.381, 6.724, 16.262], [6.967, 5.552, 18.522], [3.161, 2.394, 18.084], [-0.054, 0.315, 12.435], [2.258, 10.187, 10.332], [8.646, 3.914, 12.626], [2.685, 1.177, 16.358], [4.718, 5.226, 14.625], [6.481, 1.596, 14.1], [-0.183, 7.574, 17.741], [-0.346, 3.598, 20.282], [0.868, 7.804, 14.408], [5.149, 3.608, 18.017], [9.502, 7.283, 15.599]]}, "run_times": ["melt and quench of 2 cells with the learned potential PET-MAD, 64 runs (162 atoms): 2,958 to 5,435 s each on 4 vCPUs (AMD EPYC, Intel Xeon).", "r²SCAN relaxation in VASP, 127 runs (162 atoms): 1,085 to 6,194 s each on 16 vCPUs (AMD EPYC, Intel Xeon).", "HSE06 single point in VASP, 4 runs (162 atoms): 1,265 to 1,934 s each on 16 vCPUs (AMD EPYC, Intel Xeon)."]}